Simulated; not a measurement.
{"formula": "Y3Ir8In", "space_group": "R3m", "property": "relaxed structure and formation energy", "method": {"name": "r²SCAN", "program": "our DFT code", "known_error": "On alloys and other crystals with few anions or none in our tests, it missed measured formation enthalpies by 0.05 eV per atom and volumes by 1.5% on average. Its competing phases and elements may have used any of our builds. Put on one zero, their energies agreed within 0.13 meV per atom in nine of ten, but about one magnetic run in fifty ended in another state."}, "notes": ["A learned potential took the relaxation's first steps, and DFT finished it. No distortion of lower symmetry was looked for, except any that an order of spins or orbitals brings, so the crystal may be unstable against one.", "The values with spin–orbit coupling rest on a further run, with no atom moved. All the others leave it out. In our tests on six compounds, our DFT code and VASP differed by 0.01 eV per atom on average in the coupling's effect on the formation energy.", "The hull is built from a list of measured and predicted phases of these elements, in the same method. Most of those were relaxed by a learned potential and then loosely by DFT, which in a few left the potential's cell as it was.", "In our tests the cohesive energies of 22 transition metals missed by 0.4 eV per atom on average, and a compound carries its elements' errors in proportion.", "The states at the Fermi level are averaged over about 0.1 eV.", "A label such as Y1 counts that element's sites, in the structure's order.", "The formation energy is relative to hcp Y (ferromagnetic in r²SCAN, unlike the real metal; the moments lower that metal by about 40 meV per Y atom), fcc Ir and tetragonal In.", "Our list of phases has no other structure of this formula, so none was compared."], "values": {"formation_energy_eV_per_atom": -0.657, "energy_above_hull_meV_per_atom": 32, "cohesive_energy_eV_per_atom": 6.64, "band_gap_eV": 0.0, "states_at_fermi_level_per_eV_per_atom": 0.95, "unenhanced_sommerfeld_coefficient_mJ_per_K2_per_mol_of_atoms": 2.24, "density_g_per_cm3": 15.05, "volume_Å3_per_atom": 17.65, "magnetic_order": "none", "formation_energy_with_spin_orbit_eV_per_atom": -0.669, "band_gap_with_spin_orbit_eV": 0.0, "states_at_fermi_level_with_spin_orbit_per_eV_per_atom": 0.86, "dimensions_of_bonding": 3, "is_polar": true, "nearest_neighbours_Å": {"Ir–Ir": 2.65, "Y–Ir": 3.05, "Ir–In": 3.07}, "neighbours": {"Y1": "12 Ir (3 at 3.05, 3 at 3.10 and 6 at 3.15 Å), 3 In at 3.21 Å and 1 Y at 3.32 Å", "Y2": "12 Ir (9 at 3.11 and 3 at 3.12 Å) and 4 Y (3 at 3.29 and 1 at 3.32 Å)", "Y3": "12 Ir (6 at 3.06, 3 at 3.13 and 3 at 3.21 Å), 1 In at 3.20 Å and 3 Y at 3.29 Å", "Ir1": "6 Ir (3 at 2.65 and 3 at 2.66 Å), 3 Y at 3.10 Å and 3 In at 3.10 Å [icosahedron]", "Ir2": "6 Ir (3 at 2.65 and 3 at 2.66 Å) and 6 Y (3 at 3.11 and 3 at 3.13 Å) [icosahedron]", "Ir3": "6 Ir (3 at 2.65 and 3 at 2.66 Å), 1 In at 3.07 Å and 5 Y (2 at 3.11, 2 at 3.15 and 1 at 3.21 Å) [icosahedron]", "Ir4": "6 Ir (3 at 2.65 and 3 at 2.66 Å), 4 Y (1 at 3.05, 2 at 3.06 and 1 at 3.12 Å) and 2 In at 3.14 Å [icosahedron]", "In": "12 Ir (3 at 3.07, 3 at 3.10 and 6 at 3.14 Å) and 4 Y (1 at 3.20 and 3 at 3.21 Å)"}, "lowest_mixture_of_other_formulas": [{"formula": "YIr2", "space_group": "Fd-3m", "share_of_atoms": 0.75, "formation_energy_eV_per_atom": -0.872, "structure_is_from": "the Materials Project"}, {"formula": "IrIn2", "space_group": "Fm-3m", "share_of_atoms": 0.125, "formation_energy_eV_per_atom": -0.282, "structure_is_from": "Alexandria"}, {"formula": "Ir", "share_of_atoms": 0.125}], "energy_above_that_mixture_meV_per_atom": 32}, "structure": {"cell": {"a": 5.31, "c": 26.023}, "sites": [["Y", "3a", 0, 0, 0], ["Y", "3a", 0, 0, 0.1276], ["Y", "3a", 0, 0, 0.5069], ["Ir", "3a", 0, 0, 0.3151], ["Ir", "3a", 0, 0, 0.8151], ["Ir", "9b", 0.167, 0.833, 0.3987], ["Ir", "9b", 0.1669, 0.8331, 0.8988], ["In", "3a", 0, 0, 0.6298]], "relaxed_in": "r²SCAN", "before_relaxation": {"source": "a calculated one from the Alexandria database", "space_group": "R3m", "cell": {"a": 5.344, "c": 26.223}, "sites": [["Y", "3a", 0, 0, 0], ["Y", "3a", 0, 0, 0.1274], ["Y", "3a", 0, 0, 0.5065], ["Ir", "3a", 0, 0, 0.3151], ["Ir", "3a", 0, 0, 0.8151], ["Ir", "9b", 0.1668, 0.8332, 0.3988], ["Ir", "9b", 0.1669, 0.8331, 0.8986], ["In", "3a", 0, 0, 0.6294]]}}, "notes_on_the_results": {"notes": ["No lower state came from starting with parallel or opposed spins."]}, "run_times": {"relaxation_and_ground_state": ["The learned potential PET-MAD, first guess at the structure, which DFT may not use (12 atoms): 15 s on 4 vCPUs (AMD EPYC).", "Our DFT code, r²SCAN single point, 19 runs (12 atoms): from 23 s (196 k-points, light settings) to 63 s (196 k-points, spin-polarised, light settings) on 4 vCPUs (Intel Xeon), summing to 16 min.", "Our DFT code, r²SCAN single point, 3 runs (12 atoms, 196 k-points, spin-polarised, light settings): 10 to 24 s each on 16 vCPUs, summing to 45 s.", "Our DFT code, r²SCAN relaxation (12 atoms, 196 k-points, 4 steps): 6 s on 16 vCPUs (AMD EPYC).", "Our DFT code, r²SCAN single point with band energies (12 atoms, 256 k-points, bands at 150 k-points): 44 s on 16 vCPUs (Intel Xeon).", "Our DFT code, r²SCAN single point with density of states (12 atoms, 108 k-points, 864-point k-mesh for the density of states): 14 s on 16 vCPUs (AMD EPYC).", "Our DFT code, r²SCAN+SOC single point with density of states (12 atoms, 108 k-points, 864-point k-mesh for the density of states): 86 s on 16 vCPUs (Intel Xeon).", "Together these used 1.9 vCPU-hours."]}}